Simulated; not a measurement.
{"formula": "SrMoO3", "space_group": "C2/m", "property": "a calculation that gave no result", "of": {"calculation": "the spins' linear response", "settings": {"transition": "Néel", "functional": "r2SCAN"}}, "method": {"name": "the spins' linear response, for the crystal as relaxed in r²SCAN+U (U = 2.7 eV on Mo)", "program": "dft"}, "notes": ["The remaining notes are on the crystal's structure and ground state.", "The gap in r²SCAN+U may be too narrow, but a U on Mo or W can also open a gap in a crystal that is really a metal.", "r²SCAN+U can choose the wrong magnetic order, or give one to a crystal that really has none.", "With a U, an order of the d orbitals can distort a crystal far more than it really does."], "caution": "The crystal's structure or ground state is in some doubt; see the notes after the results.", "structure": {"cell": {"a": 7.875, "b": 8.085, "c": 5.596, "beta": 133.93}, "sites": [["Sr", "4i", 0.2489, 0, 0.4987], ["Mo", "4e", 0.25, 0.25, 0], ["O", "4g", 0, 0.2219, 0], ["O", "4h", 0, 0.2145, 0.5], ["O", "4i", 0.3063, 0, 0.0577]], "relaxed_in": "r²SCAN+U (U = 2.7 eV on Mo)", "starting_structure": "a calculated one from the Materials Project"}, "ground_state": {"method": "r²SCAN+U", "program": "dft", "energy_above_hull_meV_per_atom": 9, "magnetic_order": "antiferromagnetic"}, "notes_on_the_results": {"notes": ["The calculation in r²SCAN gave no ordering temperature. The response leaves out the U with which the crystal was relaxed. In this calculation its electrons settled in a metallic state, which is probably not their lowest, so there are no values.", "The remaining notes are on the crystal's structure and ground state.", "The crystal's relaxation began in space group Imma with 10 atoms in the primitive cell, and didn't keep that symmetry.", "The crystal lies 9 meV per atom above another structure of this formula, one from the Materials Project in space group P-1.", "Against the structure on which the magnetic orders were first compared, the lowest one's relaxation strains the crystal by up to 1.3% and shifts atoms by up to 0.08 Å."]}, "run_times": {"this_calculation": ["r²SCAN single point (20 atoms, 72 k-points, spin-polarised, light settings): 30 s on 16 vCPUs (AMD EPYC)."]}}